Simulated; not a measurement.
{"formula": "CoIr2Al4", "space_group": "R-3m", "property": "magnetic ground state among collinear orders", "method": {"name": "r²SCAN", "program": "dft", "known_error": "On metals of V to Ni other than oxides and halides in our tests, it told rightly whether a magnet has a net moment or is an antiferromagnet in 82 of 96, made strong magnets' net moments 14% too large on average, and gave moments to 13 of 22 that have no magnetic order. Its competing phases and elements may have used any of our builds. Put on one zero, their energies agreed within 0.13 meV per atom in nine of ten, but about one magnetic run in fifty ended in another state."}, "notes": ["The moments are spins alone, and a site's is that within a sphere whose radius is about 0.4 of its atom's shortest bond.", "The values with spin–orbit coupling rest on a further run, with no atom moved and the spins started along c. All the others leave it out.", "Moments that are too large can reverse the polarisation's sign, as they do in iron.", "r²SCAN puts the magnetic metals Cr, Fe and Co too low in energy beside many of their compounds, so one that has been made can seem unstable, most of all where that element is among its competing phases.", "In our tests r²SCAN made most magnetic metals' net moments too large, a few by over half. A weak moment can be several times too large, and even a large one may not be real."], "caution": "Some of these results are doubtful; see the notes after them.", "values": {"magnetic_order": "ferromagnetic", "kind_of_order_is_decided_in_this_method": true, "net_moment_μB_per_formula_unit": 0.98, "magnetisation_T": 0.11, "site_moments_μB": {"Co": 1.11}, "spin_polarisation_at_fermi_level_percent": -42, "with_spin_orbit": {"sizes_of_spin_moments_μB": {"Co": 0.96}, "net_spin_moment_μB_per_formula_unit": 0.75}, "without_it_on_the_same_k_points": {"sizes_of_spin_moments_μB": {"Co": 0.94}, "net_spin_moment_μB_per_formula_unit": 0.71}, "list_of_orders": [{"order": "parallel spins", "energy_meV_per_magnetic_atom": 0}, {"order": "spins opposed in 1/3 of the Co–Co pairs at 4.17 Å, 1/6 at 7.10 Å and 2/3 at 7.23 Å", "energy_meV_per_magnetic_atom": 13.3}, {"order": "spins opposed in 2/3 of the Co–Co pairs at 4.17 Å, 1/3 at 7.10 Å and 2/3 at 7.23 Å", "energy_meV_per_magnetic_atom": 14.8}, {"order": "spins opposed in 2/3 of the Co–Co pairs at 4.17 Å, 1/3 at 7.10 Å and 1/3 at 7.23 Å", "energy_meV_per_magnetic_atom": 19.6}]}, "structure": {"cell": {"a": 4.173, "c": 20.022}, "sites": [["Co", "3a", 0, 0, 0], ["Ir", "6c", 0, 0, 0.254], ["Al", "6c", 0, 0, 0.1284], ["Al", "6c", 0, 0, 0.3818]], "relaxed_in": "r²SCAN", "starting_structure": "a calculated one from the Alexandria database"}, "ground_state": {"method": "r²SCAN", "program": "dft", "energy_above_hull_meV_per_atom": 53}, "notes_on_the_results": {"notes": ["By their coarse meshes of k-points, the list's energies can be several meV off.", "The polarisation is averaged over about 0.1 eV, and is negative since it favours the minority spin.", "This is the lowest state found from eight collinear starts. The list's distances and energies, per Co, are from rougher runs with fewer k-points, on the structure relaxed from parallel spins. With the two compared states relaxed and with the full k-points, the best other state of short period (spins opposed in 2/3 of the pairs at 4.17 Å, 1/3 at 7.10 Å and 2/3 at 7.23 Å) lies 15.5 meV per Co higher. An order that turns over less often, as with two layers up and two down, or unevenly, as with one spin in four, lies closer to parallel spins, at +12.8 meV per Co with the full k-points, but isn't counted as the best other state. The list leaves out further states, from +21 up."]}}